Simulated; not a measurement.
{"formula": "Nb2PdSe4S2", "space_group": "C2/m", "property": "optical response and colour of a metal", "method": {"name": "r²SCAN+rVV10", "program": "dft", "known_error": "In our tests on 21 metals, its reflectance near 633 nm missed the measured one by 4 percentage points in the median, but by 19 to 28 in copper, TiN and AuAl₂, and in an earlier test by 38 in VN."}, "notes": ["The spectrum is that of independent particles, without local fields or spin–orbit coupling. The free electrons' damping isn't calculated, but taken as 0.1 eV. The transitions between bands are smeared by 0.1 eV, and their lifetimes, which would smooth peaks and dips, are left out.", "A reflectance is a flat surface's at normal incidence, and the colour is that of its mirror reflection in daylight. They and ε are means over polarisations. The film is free-standing and has that mean ε, and the sunlight is AM1.5G. The sphere is far smaller than the wavelength, and a value for a range is a mean over photon energy.", "Local fields would change ε most for light polarised perpendicular to its layers.", "The lowest plasmon is taken as the first energy at which ε₁ rises through zero with an ε₂ under 2, or under 5 if that zero is sharp. The strongest peak of energy loss can lie far higher. Over 8 eV ε₁ often grazes zero, so the plasmon can be many eV wide, and another zero could have counted. Its energy hasn't been tested against measurement."], "values": {"unscreened_plasma_energy_of_free_electrons_eV": 2.07, "least_unscreened_plasma_energy_over_polarisations_eV": 0.46, "polarisation_of_plasmon_and_onset": "in the direction in which the crystal conducts best", "lowest_plasmon_eV": 20.66, "interband_onset_eV": null, "reflectance_percent": {"450 nm": 39, "550 nm": 37, "633 nm": 36, "650 nm": 36}, "permittivity_at_633_nm": {"ε1": 12, "ε2": 8.6}, "interband_ε2": {"0.5 eV": 13, "0.75 eV": 11, "1 eV": 6.6, "1.25 eV": 7.5, "1.5 eV": 5.9, "2 eV": 8.8, "3 eV": 12, "5 eV": 9.9}, "colour_CIELAB": {"L*": 67, "a*": 1, "b*": -2, "C*": 2}, "sunlight_absorbed_by_an_opaque_piece_percent": 62, "daylight_through_a_10_nm_film_percent": 38, "width_of_hyperbolic_range_eV": 0.06, "absorption_of_a_small_sphere_in_water_um2_per_um3": {"400 to 700 nm": 9.3, "700 to 1350 nm": 4.9}, "mean_interband_ε2_from_800_to_2500_nm": 8.7}, "structure": {"cell": {"a": 12.382, "b": 3.337, "c": 10.162, "beta": 114.88}, "sites": [["Pd", "2a", 0, 0, 0], ["Nb", "4i", 0.3241, 0, 0.7156], ["Se", "4i", 0.0015, 0, 0.2427], ["Se", "4i", 0.3402, 0, 0.4549], ["S", "4i", 0.2069, 0, 0.1236]], "relaxed_in": "r²SCAN+rVV10", "starting_structure": "a calculated one from the Open Quantum Materials Database"}, "ground_state": {"method": "r²SCAN+rVV10", "program": "dft", "energy_above_hull_meV_per_atom": 4, "magnetic_order": "none"}, "notes_on_the_results": {"notes": ["The free electrons' plasma energy is 2.07 eV (3.3 along b, 1.2 nearly perpendicular to the ab plane and 0.5 at 5° from a). The plasmon is given for light polarised in the direction in which the crystal conducts best. That polarisation's ε₁ first rises through zero at 1.26 eV, but with an ε₂ of 8.9 that is too damped to count as a plasmon. The lowest zero that is sharp, or has little loss, is the plasmon at 20.66 eV.", "Up to 8 eV, the mean ε₂ of the transitions between bands has local peaks of 15 at 0.6 eV, 13 at 2.9 eV and 12 at 4.5 eV. For light polarised in the direction in which the crystal conducts best, the ε₂ of the transitions between bands is already over 1 at 0.3 eV, the lowest energy that is looked at, so no onset is given. A clear window, in which it stays under 1 just above the plasmon, is looked for only where the plasmon lies under 5 eV.", "At 633 nm, by axis, ε is 6.2 + 8.3i along b, 12 + 3.6i at 3° from a and 16 + 14i nearly perpendicular to the ab plane. Depending on the polarisation, the reflectance runs from 32 to 44%, a contrast of 12 points.", "Between 0.5 and 5 eV, a small sphere of it in water absorbs with its most prominent peak at 1.36 eV, where its cross-section for each volume is 6.1 μm² per μm³ and ε is 1.2 + 8.0i for the polarisation that absorbs most. By 5 eV that cross-section has risen further, to 45. The sphere's plasmon needs ε₁ near −3.5 and a small ε₂.", "From 0.3 eV, the lowest energy that is looked at, to 0.36 eV the crystal is hyperbolic: ε₁ is negative for one polarisation and positive for another, and in both larger in size than ε₂. The loss matters least at 0.30 eV, where ε is −70 + 43i along b and 10 + 1.5i at 14° from a. Its upper end is set by the negative ε₁, and just beyond it ε is −31 + 34i along b."]}, "run_times": {"this_property": ["r²SCAN+rVV10 single point with independent-particle optics (9 atoms, 400 k-points, 131 bands, k·p interpolation between the k-points): 46 s on 16 vCPUs (AMD EPYC)."]}}